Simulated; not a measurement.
{"formula": "La3InS6", "space_group": "P2_12_12", "property": "relaxed structure and formation energy", "method": {"name": "r²SCAN", "program": "dft", "known_error": "On compounds other than oxides and halides in our tests, it missed measured formation enthalpies by 0.06 eV per atom and volumes by 1.6% on average. Its competing phases and elements may have used any of our builds. Put on one zero, their energies agreed within 0.13 meV per atom in nine of ten, but about one magnetic run in fifty ended in another state."}, "notes": ["A learned potential took the relaxation's first steps, and DFT finished it. No distortion of lower symmetry was looked for, except any that an order of spins or orbitals brings, so the crystal may be unstable against one.", "The hull is built from a list of measured and predicted phases of these elements, in the same method. Most of those were relaxed by a learned potential and then loosely by DFT, which in a few left the potential's cell as it was.", "A label such as La1 counts that element's sites, in the structure's order.", "The gap in r²SCAN is typically 20 to 30% too narrow, by our tests."], "structure": {"cell": {"a": 14.012, "b": 17.003, "c": 4.09}, "sites": [["La", "4c", 0.0355, 0.2203, 0.2474], ["La", "4c", 0.1914, 0.6421, 0.2463], ["La", "4c", 0.2486, 0.3899, 0.2427], ["In", "2a", 0, 0, 0.9244], ["In", "2b", 0, 0.5, 0.7462], ["S", "4c", 0.0193, 0.3984, 0.2461], ["S", "4c", 0.103, 0.912, 0.2628], ["S", "4c", 0.1058, 0.1068, 0.7489], ["S", "4c", 0.114, 0.7432, 0.7476], ["S", "4c", 0.1767, 0.2823, 0.7447], ["S", "4c", 0.1861, 0.5168, 0.7459]], "relaxed_in": "r²SCAN", "before_relaxation": {"source": "a measured one from the Crystallography Open Database", "space_group": "P2_12_12", "cell": {"a": 13.946, "b": 16.912, "c": 4.079}, "sites": [["La", "4c", 0.0372, 0.2198, 0.2452], ["La", "4c", 0.1904, 0.643, 0.2457], ["La", "4c", 0.2493, 0.3914, 0.2413], ["In", "2a", 0, 0, 0.9127], ["In", "2b", 0, 0.5, 0.7463], ["S", "4c", 0.0205, 0.3982, 0.247], ["S", "4c", 0.1012, 0.913, 0.266], ["S", "4c", 0.1079, 0.1058, 0.745], ["S", "4c", 0.113, 0.7446, 0.748], ["S", "4c", 0.1774, 0.2827, 0.741], ["S", "4c", 0.1863, 0.5173, 0.747]]}}, "values": {"formation_energy_eV_per_atom": -2.094, "energy_above_hull_meV_per_atom": 0, "cohesive_energy_eV_per_atom": 5.29, "band_gap_eV": 1.4, "gap_is_direct": true, "least_direct_gap_eV": 1.4, "density_g_per_cm3": 4.93, "volume_Å3_per_atom": 24.36, "magnetic_order": "none", "dimensions_of_bonding": 3, "is_polar": false, "nearest_neighbours_Å": {"In–S": 2.45, "La–S": 2.88}, "neighbours": {"La1": "8 S at 2.97 to 3.04 Å", "La2": "7 S at 2.88 to 3.03 Å", "La3": "8 S at 2.92 to 3.22 Å", "In1": "4 S (2 at 2.45 and 2 at 2.50 Å) [InS₄, with angles of 94, 105, 113 and 146°]", "In2": "6 S (2 at 2.62 and 4 at 2.69 Å) [InS₆ octahedron, angles 81 to 99°]", "S1": "2 In at 2.69 Å (99° apart) and 3 La (1 at 3.03, 1 at 3.04 and 1 at 3.22 Å)", "S2 and S3": "1 In at 2.45 to 2.50 Å and 3 La at 2.90 to 2.98 Å", "S4 and S5": "5 La at 2.88 to 3.15 Å", "S6": "1 In at 2.62 Å and 4 La (2 at 2.95, 1 at 3.09 and 1 at 3.11 Å)"}, "shortest_distances_of_other_pairs_Å": {"La–La": 3.95}, "lowest_mixture_of_other_formulas": [{"formula": "La9In5S21", "space_group": "R3", "share_of_atoms": 0.7, "formation_energy_eV_per_atom": -1.901, "structure_is_from": "the Materials Project"}, {"formula": "La2S3", "space_group": "Pnma", "share_of_atoms": 0.3, "formation_energy_eV_per_atom": -2.517, "structure_is_from": "the Materials Project"}], "energy_above_that_mixture_meV_per_atom": -8}, "measured": ["Measured at an unlisted temperature: a = 13.946 Å, b = 16.912 Å and c = 4.079 Å (Carré et al., Acta Crystallographica B 34, 3499, 1978; COD 2107394). The relaxed volume is 1.3% larger. In the measured cell, the relaxed fractional coordinates put every atom within 0.05 Å of its measured place.", "Measured: density 4.97 g/cm³ (La3InS6 type, directly measured density).", "Measured: density 5.2 g/cm³ (La3InS6 type, single crystal, directly measured density).", "Measured: volume 24.05 Å³/atom (diffraction)."], "notes_on_the_results": {"notes": ["Through its 8 S, La1 shares faces with 4 La, edges with 4 La and 1 In, and corners with 4 La and 3 In. Through its 7 S, La2 shares a face with 1 La, edges with 7 La and 2 In, and corners with 5 La and 1 In. Through its 8 S, La3 shares faces with 3 La, edges with 5 La and 2 In, and corners with 5 La and 2 In. Through its 4 S, In1 shares edges with 2 La, and corners with 8 La. Through its 6 S, In2 shares edges with 8 La and 2 In, and corners with 4 La.", "The formation energy is relative to double hcp La, tetragonal In and orthorhombic S₈.", "Another structure of this formula, one built by analogy with a form of Sm₃InS₆, in space group Pnnm, is level with the crystal, and has nearly the same volume.", "The relaxed crystal is itself among the listed phases, one from the Materials Project, and the Materials Project or the COD lists a sample in its space group.", "No moments survive from a start with parallel spins.", "The band gap is direct, at Γ."]}, "run_times": {"relaxation_and_ground_state": ["The learned potential PET-MAD, first guess at the structure, which DFT may not use (40 atoms): 17 s on 4 vCPUs (AMD EPYC).", "r²SCAN single point, 2 runs (40 atoms): 23 s (10 k-points, spin-polarised) and 31 s (60 k-points) on 16 vCPUs (AMD EPYC).", "r²SCAN relaxation (40 atoms, 10 k-points, 7 steps): 28 s on 16 vCPUs (AMD EPYC).", "r²SCAN single point with band energies, 2 runs (40 atoms, 10 k-points): 19 s (bands at 4 k-points) and 42 s (bands at 29 k-points) on 16 vCPUs (AMD EPYC).", "Together these used 39 vCPU-minutes."]}}